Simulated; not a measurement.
{"formula": "RbBr", "space_group": "Fm-3m", "property": "relaxed structure and ground state", "method": {"name": "PBEsol", "program": "VASP 6.6.1", "in_general": "The crystal is relaxed with density functional theory in VASP, a plane-wave PAW code, using PBEsol, a GGA functional, with spin. DFT starts from a learned potential's guess (PET-MAD or PET-OMat) where that lies near the starting structure, and from the starting structure too where the guess goes far. A few collinear magnetic orders are tried wherever a moment survives, and the relaxation keeps the starting symmetry unless such an order lowers it. All this is at 0 K, for perfectly ordered crystals, without zero-point energy, spin–orbit coupling, a Hubbard U or long-range dispersion forces. VASP gives the energies, forces and stresses, and our own optimiser moves the atoms and the cell, with the stress corrected for the finite cutoff."}, "structure": {"cell": {"a": 6.846}, "sites": [["Rb", "4a", 0, 0, 0], ["Br", "4b", 0.5, 0.5, 0.5]], "relaxed_in": "PBEsol", "starting_structure": "a measured one from the Crystallography Open Database", "before_relaxation": {"space_group": "Fm-3m", "cell": {"a": 6.877}, "sites": [["Rb", "4a", 0, 0, 0], ["Br", "4b", 0.5, 0.5, 0.5]]}}, "values": {"volume_Å3_per_atom": 40.11, "density_g_per_cm3": 3.42, "formation_energy_eV_per_atom": -1.741, "band_gap_eV": 4.22, "least_direct_gap_eV": 4.22, "magnetic_order": "none"}, "measured": ["Measured at an unlisted temperature: a = 6.877 Å (source paper unknown; COD 9009737). That cell is probably in the old kX units, and so may be 0.2% too short. The relaxed volume is 1.4% smaller.", "That cell is probably in kX units, and so 0.2% too short, which makes its volume 0.6% too small."], "notes_on_the_results": {"notes": ["Relaxed RbBr: space group Fm-3m, 2 atoms in the primitive cell, 40.11 Å³ per atom, 3.42 g/cm³", "Neighbours: Rb has 6 Br at 3.42 Å [RbBr₆ octahedron]. Br has 6 Rb at 3.42 Å.", "Formation energy: −1.741 eV per atom, from bcc Rb (space group Im-3m) and solid Br₂ (space group Cmce).", "Magnetism: no moments survive from a start with parallel spins.", "Band gap (PBEsol): 4.22 eV, direct, at Γ."]}, "run_times": {"this_calculation": ["VASP, PBEsol single point (2 atoms, 4×4×4 k-mesh, spin-polarised, light settings): 13 s on 16 vCPUs (AMD EPYC).", "The learned potential PET-OMat, finite-difference Hessian to precondition DFT's relaxation, 2 runs (2 atoms): 8 s each on 4 vCPUs.", "VASP, PBEsol relaxation, 2 runs (2 atoms, 3 steps): 17 s (4×4×4 k-mesh) and 18 s (6×6×6 k-mesh) on 16 vCPUs (AMD EPYC).", "VASP, PBEsol single point with band energies (2 atoms, 5×5×5 k-mesh, bands at 49 k-points): 11 s on 16 vCPUs (AMD EPYC).", "Together these used 17 vCPU-minutes."]}}